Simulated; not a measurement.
{"material": "Co(0001) on Ta₂C(01−11) (anti-CdI₂ structure)", "family": "metal films on ceramics with which they would react", "design": {"metal": "Co(0001)", "substrate": "Ta2C(01-11)"}, "interface": "Co(0001) on Ta₂C(01−11) (anti-CdI₂ structure)", "metal_structure": "hcp", "model": "A clean film on a clean face, at 0 K. It is strained to a common cell with at least six of its atoms to a layer, and never to a smaller one or a multiple of that, even where the two lattices match, so it usually meets the face at many different sites. The work of adhesion is the work to part them, or twice the metal's surface energy if that is less. The contact angle follows from it by the Young–Dupré equation.", "method": "r²SCAN+rVV10 with PAW at 450 eV, in the DFT code. The learned potential PET-MAD searched for the face's reconstruction and the film's placing, and DFT relaxed the lowest that it found, with the ceramic's lower half held and the film's outer layers rigid. There is no dipole correction. Each material's crystal and surface energy, and an insulator's band edges, were calculated once beforehand, and aren't among this design's timed runs.", "check_against_measurements": {"summary": "This method failed its check. On 45 pairs that would react, changes in the work of adhesion were 1.3 J/m² from those of liquid drops, mostly read at second hand, where 0.45 was allowed and predicting none gives 0.94. Under half of the large changes had the right sign. The drops' works were divided by 0.78, for temperature. A real drop lies on the products of its reaction, while this film lies on the unreacted crystal. The angle was not scored, and the height and any barrier are unchecked.", "properties": {}}, "known_limit": "The work to part is the strained film's, while the metal's surface energy is the unstrained one. The contact angle, the cap on the work of adhesion and any interface energy therefore mix the two, and may be biased where the strain changes the film's area by over 5%, as it does in this cell. The size of that bias wasn't calculated.", "warnings": ["The pair was screened for reactions by a potential with no spin, which can miss this metal's."], "work_of_adhesion_J_per_m2": 4.12, "work_to_part_J_per_m2": 4.12, "work_to_part_before_sides_relax_J_per_m2": 4.74, "work_to_part_by_PET_MAD_J_per_m2": 4.69, "given_back_as_sides_relax_J_per_m2": {"film": 0.46, "ceramic": 0.16}, "contact_angle_degrees": 52, "metal_surface_energy_J_per_m2": 2.55, "ceramic_surface_energy_mean_of_both_faces_J_per_m2": 3.0, "first_layer_above_highest_ceramic_atom_angstrom": 2.06, "first_layer_to_nearest_ceramic_atom": {"Co–Ta": {"least_angstrom": 2.5, "mean_angstrom": 2.61, "film_atoms": 14, "film_atoms_near_the_least": 14, "near_means_within_angstrom": 0.35}, "Co–C": {"least_angstrom": 2.0, "mean_angstrom": 2.85, "film_atoms": 14, "film_atoms_near_the_least": 4, "near_means_within_angstrom": 0.35}}, "in_the_top_angstrom_of_a_cell_of_the_bare_face": "1 C and 2 Ta", "area_angstrom2": 69.7, "film_principal_strains": [-0.0053, -0.0483], "angle_as_laid_between_film_shortest_in_plane_bond_and_face_shortest_repeat_degrees": 19.9, "k_mesh": [4, 2, 1], "crystals": ["Ta₂C is indexed in P-3m1, with a = 3.103 Å, c = 4.933 Å, as DFT relaxed it. It started from the Crystallography Open Database's entry 8101059, which PET-MAD relaxed first."], "structure_relaxed_by_PET_MAD": {"cell_angstrom": [[-6.206, 0.0, 0.0], [0.0, -11.234, 0.0], [0.0, 0.0, 26.356]], "elements": ["Ta", "Ta", "Ta", "Ta", "C", "C", "C", "C", "Ta", "Ta", "Ta", "Ta", "Ta", "Ta", "Ta", "Ta", "C", "C", "C", "C", "Ta", "Ta", "Ta", "Ta", "Ta", "Ta", "Ta", "Ta", "C", "C", "C", "C", "Ta", "Ta", "Ta", "Ta", "Ta", "Ta", "Ta", "Ta", "C", "C", "C", "C", "Ta", "Ta", "Ta", "Ta", "Co", "Co", "Co", "Co", "Co", "Co", "Co", "Co", "Co", "Co", "Co", "Co", "Co", "Co", "Co", "Co", "Co", "Co", "Co", "Co", "Co", "Co", "Co", "Co", "Co", "Co", "Co", "Co", "Co", "Co", "Co", "Co", "Co", "Co", "Co", "Co", "Co", "Co", "Co", "Co", "Co", "Co", "Co", "Co", "Co", "Co", "Co", "Co", "Co", "Co", "Co", "Co", "Co", "Co", "Co", "Co"], "positions_angstrom": [[-3.102, -4.563, 5.564], [-6.205, -4.563, 5.564], [-1.551, -10.181, 5.564], [-4.654, -10.181, 5.564], [-4.654, -3.072, 5.5], [-1.551, -3.072, 5.5], [-3.103, -8.689, 5.5], [-6.205, -8.689, 5.5], [-3.103, -1.592, 5.847], [-6.206, -1.592, 5.847], [-1.551, -7.21, 5.847], [-4.654, -7.21, 5.847], [-4.654, -3.292, 7.819], [-1.552, -3.292, 7.819], [-3.103, -8.91, 7.819], [-0.0, -8.91, 7.819], [-3.103, -1.761, 7.987], [-0.0, -1.761, 7.987], [-1.551, -7.378, 7.987], [-4.654, -7.378, 7.987], [-4.654, -0.232, 8.174], [-1.551, -0.232, 8.174], [-3.103, -5.849, 8.174], [0.0, -5.849, 8.174], [-3.089, -1.988, 10.172], [-0.001, -2.002, 10.194], [-1.553, -7.621, 10.176], [-4.668, -7.613, 10.163], [-4.645, -0.471, 10.368], [-1.538, -0.474, 10.399], [-3.107, -6.087, 10.352], [-0.009, -6.085, 10.377], [-4.662, -4.577, 10.546], [-1.559, -4.568, 10.524], [-3.082, -10.194, 10.53], [-6.201, -10.196, 10.534], [-4.641, -0.667, 12.57], [-1.547, -0.683, 12.693], [-3.108, -6.304, 12.537], [-6.215, -6.264, 12.596], [-4.663, -4.796, 12.812], [-1.591, -4.789, 12.73], [-3.061, -10.34, 12.695], [0.043, -10.374, 12.718], [-3.105, -3.271, 12.802], [-0.02, -3.274, 12.86], [-1.51, -8.848, 12.875], [-4.604, -8.872, 12.801], [-7.296, -9.134, 15.193], [-5.097, -8.304, 15.049], [-9.072, -7.581, 14.763], [-7.7, -11.521, 15.139], [-5.576, -10.654, 14.663], [-9.445, -10.008, 14.666], [-8.046, -13.89, 14.867], [-5.878, -13.017, 14.817], [-9.829, -12.424, 14.781], [-8.51, -16.316, 14.687], [-6.358, -15.61, 15.065], [-10.422, -14.744, 14.951], [-6.858, -18.025, 14.952], [-4.606, -17.117, 14.637], [-8.155, -10.219, 16.974], [-5.868, -9.433, 16.938], [-9.89, -8.62, 16.854], [-8.562, -12.648, 16.928], [-6.314, -11.811, 16.921], [-4.129, -11.028, 16.763], [-8.99, -15.032, 16.847], [-6.769, -14.216, 16.897], [-4.567, -13.41, 16.848], [-9.457, -17.421, 16.786], [-7.269, -16.66, 16.905], [-5.002, -15.851, 16.906], [-7.71, -7.781, 16.954], [-5.465, -18.185, 16.888], [-7.251, -9.134, 18.852], [-5.035, -8.332, 18.852], [-9.024, -7.529, 18.852], [-7.695, -11.541, 18.852], [-5.478, -10.739, 18.852], [-9.468, -9.936, 18.852], [-8.138, -13.949, 18.852], [-5.922, -13.146, 18.852], [-9.911, -12.344, 18.852], [-8.581, -16.356, 18.852], [-6.365, -15.554, 18.852], [-10.354, -14.751, 18.852], [-6.808, -17.961, 18.852], [-4.592, -17.158, 18.852], [-8.138, -10.204, 20.856], [-5.922, -9.401, 20.856], [-9.911, -8.599, 20.856], [-8.581, -12.611, 20.856], [-6.365, -11.809, 20.856], [-4.149, -11.006, 20.856], [-9.024, -15.019, 20.856], [-6.808, -14.216, 20.856], [-4.592, -13.414, 20.856], [-9.468, -17.426, 20.856], [-7.251, -16.623, 20.856], [-5.035, -15.821, 20.856], [-7.695, -7.796, 20.856], [-5.478, -18.228, 20.856]]}, "structure_relaxed_by_DFT": {"cell_angstrom": [[-6.206, 0.0, 0.0], [0.0, -11.234, 0.0], [0.0, 0.0, 26.356]], "elements": ["Ta", "Ta", "Ta", "Ta", "C", "C", "C", "C", "Ta", "Ta", "Ta", "Ta", "Ta", "Ta", "Ta", "Ta", "C", "C", "C", "C", "Ta", "Ta", "Ta", "Ta", "Ta", "Ta", "Ta", "Ta", "C", "C", "C", "C", "Ta", "Ta", "Ta", "Ta", "Ta", "Ta", "Ta", "Ta", "C", "C", "C", "C", "Ta", "Ta", "Ta", "Ta", "Co", "Co", "Co", "Co", "Co", "Co", "Co", "Co", "Co", "Co", "Co", "Co", "Co", "Co", "Co", "Co", "Co", "Co", "Co", "Co", "Co", "Co", "Co", "Co", "Co", "Co", "Co", "Co", "Co", "Co", "Co", "Co", "Co", "Co", "Co", "Co", "Co", "Co", "Co", "Co", "Co", "Co", "Co", "Co", "Co", "Co", "Co", "Co", "Co", "Co", "Co", "Co", "Co", "Co", "Co", "Co"], "positions_angstrom": [[-3.102, -4.563, 5.564], [-6.205, -4.563, 5.564], [-1.551, -10.181, 5.564], [-4.654, -10.181, 5.564], [-4.654, -3.072, 5.5], [-1.551, -3.072, 5.5], [-3.103, -8.689, 5.5], [-6.205, -8.689, 5.5], [-3.103, -1.592, 5.847], [-6.206, -1.592, 5.847], [-1.551, -7.21, 5.847], [-4.654, -7.21, 5.847], [-4.654, -3.292, 7.819], [-1.552, -3.292, 7.819], [-3.103, -8.91, 7.819], [-0.0, -8.91, 7.819], [-3.103, -1.761, 7.987], [0.0, -1.761, 7.987], [-1.551, -7.378, 7.987], [-4.654, -7.378, 7.987], [-4.654, -0.232, 8.174], [-1.551, -0.232, 8.174], [-3.103, -5.849, 8.174], [0.0, -5.849, 8.174], [-3.088, -1.98, 10.161], [0.005, -1.99, 10.175], [-1.548, -7.605, 10.173], [-4.659, -7.592, 10.15], [-4.639, -0.453, 10.346], [-1.537, -0.461, 10.386], [-3.102, -6.068, 10.34], [-0.003, -6.069, 10.356], [-4.656, -4.558, 10.529], [-1.554, -4.551, 10.512], [-3.077, -10.163, 10.507], [-6.193, -10.174, 10.506], [-4.619, -0.618, 12.526], [-1.523, -0.636, 12.628], [-3.09, -6.269, 12.52], [-6.218, -6.236, 12.555], [-4.649, -4.758, 12.83], [-1.572, -4.741, 12.766], [-3.062, -10.325, 12.678], [0.042, -10.345, 12.675], [-3.103, -3.23, 12.804], [-0.004, -3.25, 12.851], [-1.489, -8.853, 12.903], [-4.601, -8.827, 12.764], [-7.58, -9.218, 15.387], [-5.338, -8.37, 15.104], [-9.29, -7.63, 14.872], [-7.86, -11.58, 15.288], [-5.813, -10.677, 14.62], [-9.608, -10.12, 14.655], [-8.119, -13.915, 14.997], [-5.973, -13.062, 14.95], [-9.969, -12.53, 14.882], [-8.626, -16.345, 14.808], [-6.486, -15.68, 15.153], [-10.488, -14.873, 15.035], [-7.083, -18.114, 14.998], [-4.734, -17.238, 14.745], [-8.238, -10.339, 17.227], [-5.936, -9.548, 17.08], [-9.92, -8.722, 16.946], [-8.65, -12.764, 17.121], [-6.387, -11.896, 17.07], [-4.194, -11.129, 16.816], [-9.039, -15.129, 16.966], [-6.82, -14.302, 17.053], [-4.627, -13.536, 17.037], [-9.477, -17.513, 16.873], [-7.292, -16.717, 17.092], [-5.052, -15.953, 17.046], [-7.718, -7.849, 17.18], [-5.489, -18.294, 17.045], [-7.338, -9.195, 19.135], [-5.122, -8.392, 19.135], [-9.111, -7.59, 19.135], [-7.781, -11.602, 19.135], [-5.565, -10.8, 19.135], [-9.554, -9.997, 19.135], [-8.224, -14.009, 19.135], [-6.008, -13.207, 19.135], [-9.998, -12.404, 19.135], [-8.668, -16.417, 19.135], [-6.451, -15.614, 19.135], [-10.441, -14.812, 19.135], [-6.895, -18.022, 19.135], [-4.678, -17.219, 19.135], [-8.224, -10.265, 21.139], [-6.008, -9.462, 21.139], [-9.998, -8.66, 21.139], [-8.668, -12.672, 21.139], [-6.452, -11.87, 21.139], [-4.235, -11.067, 21.139], [-9.111, -15.079, 21.139], [-6.895, -14.277, 21.139], [-4.678, -13.474, 21.139], [-9.554, -17.487, 21.139], [-7.338, -16.684, 21.139], [-5.122, -15.882, 21.139], [-7.781, -7.857, 21.139], [-5.565, -18.289, 21.139]]}, "notes_on_the_results": {"warnings": ["By PET-MAD's energies of known phases, these two would react, by 0.18 eV an atom. This is their contact before any new phase has grown."]}, "run_times": ["search of a film's placings with PET-MAD (104 atoms): 64 s on 16 vCPUs (Intel Xeon).", "r²SCAN+rVV10 relaxation of a slab (104 atoms): 320 s on 60 vCPUs (Intel Xeon).", "r²SCAN+rVV10 relaxation of a slab, 4 runs (48 to 56 atoms): 25 to 1,317 s each on 16 vCPUs (AMD EPYC, Intel Xeon)."]}